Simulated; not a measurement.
{"formula": "Ba2Pd2Ga", "space_group": "R-3m", "property": "electric field gradients and quadrupole couplings", "method": {"name": "r²SCAN+rVV10", "program": "our DFT code", "known_error": "These runs use our DFT code's usual PAW data, as the ground state did."}, "notes": ["The gradients are for atoms at rest. Vzz is the tensor's principal value of largest size. A coupling is the size of eQVzz/h, for the isotope's tabulated quadrupole moment Q (Stone, IAEA, INDC(NDS)-0833, 2021).", "The remaining notes are on the crystal's structure and ground state.", "r²SCAN+rVV10 can give a metal moments that are too large, or that the real one lacks, and can choose the wrong order."], "caution": "Some of these results are doubtful; see the notes after them.", "values": {"sites": {"Ba": {"Vzz_1e21_V_per_m2": -3.83, "asymmetry": 0.0, "isotope": "137Ba", "quadrupole_coupling_size_MHz": 21.8, "highest_NQR_line_MHz": 10.9}, "Pd": {"Vzz_1e21_V_per_m2": 7.46, "asymmetry": 0.0, "isotope": "105Pd", "quadrupole_coupling_size_MHz": 119, "highest_NQR_line_MHz": 35.7}, "Ga": {"Vzz_1e21_V_per_m2": 8.13, "asymmetry": 0.0, "Vzz_axis": "along c", "isotope": "69Ga", "quadrupole_coupling_size_MHz": 33.6, "highest_NQR_line_MHz": 16.8}}}, "structure": {"cell": {"a": 4.401, "c": 28.487}, "sites": [["Ba", "6c", 0, 0, 0.4259], ["Pd", "6c", 0, 0, 0.3126], ["Ga", "3a", 0, 0, 0]], "relaxed_in": "r²SCAN+rVV10", "starting_structure": "a calculated one from the Alexandria database"}, "ground_state": {"method": "r²SCAN+rVV10", "program": "our DFT code", "energy_above_hull_meV_per_atom": 58, "magnetic_order": "ferromagnetic", "kind_of_order_is_decided_in_this_method": false}, "notes_on_the_results": {"notes": ["By Löwdin's projections in our DFT code, Ga's p orbital along the axis of Vzz holds 0.71 electrons, and the two across it 0.78 each on average. These counts move charge from anions to cations, so they compare only between sites with like neighbours, and to about 0.03 electron. In our tests an imbalance of under 0.2 electron followed the gradient poorly.", "The gradient at Pd is what is left of large parts that cancel. In our repeats of gradients over 0.3 × 10²¹ V/m² that passed our other checks, our DFT code's and VASP's sizes differed by over a quarter at 3 of 36 sites of Pd.", "At Ba and Pd, a coarser mesh of k-points may change the gradient by up to a quarter, or by 0.04 × 10²¹ V/m² where it is small.", "The remaining notes are on the crystal's structure and ground state.", "Another structure of this formula, one built by analogy with a form of Ca₂Pd₂Ga, in space group C2/c, lies 51 meV per atom below the crystal.", "The magnetic order is undecided, since no order with opposed spins was tried."]}, "run_times": {"this_property": ["Our DFT code, r²SCAN+rVV10 single point with electric field gradients (5 atoms, 2,700 k-points, spin-polarised): 30 s on 16 vCPUs (Intel Xeon).", "Our DFT code, r²SCAN+rVV10 single point with electric field gradients on a coarser k-mesh as a check (5 atoms, 1,350 k-points, spin-polarised): 2.0 min on 4 vCPUs (Intel Xeon).", "Our DFT code, r²SCAN+rVV10 single point, 2 runs (5 atoms, 722 k-points, spin-polarised): 30 s each on 16 vCPUs (Intel Xeon).", "Together these used 32 vCPU-minutes."]}}